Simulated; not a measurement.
{"material": "amorphous Ge₀.₇Si₀.₃O₂ on monolayer WSe₂", "family": "amorphous insulators on monolayer channels", "design": {"channel": "WSe2", "host": "Ge", "guest": "Si", "share": 0.3, "nitrogen": 0}, "what": "one cell of amorphous Ge₀.₇Si₀.₃O₂", "formula": "Ge26O74Si11", "method": "Quenched from the melt with the learned potential PET-MAD, which also gave the vibrations, and relaxed with its cell in r²SCAN (our DFT code). The gap with vibrations is from one snapshot, so its difference from the gap at rest is noisy. A gap is at Γ. It passes over one filled level for every 20 anions, and up to as many empty ones that are spread over fewer than ten atoms. The optical permittivity is from r²SCAN in VASP.", "check_against_measurements": {"summary": "This method failed its check, against 20 barriers for holes by photoemission on MoS₂ and WS₂ of one or more layers. A change of insulator was 1.31 eV off (root mean square), where 0.5 was allowed and predicting no change gives 1.28. The values were 1.0 eV off, and the worst, one each of TiO₂ and ZnO, 2.5 eV. Three changes of channel on silica were 0.95 eV off, against 0.57. Six conduction edges by internal photoemission were from 0.4 eV too low to 1.4 eV too high. These figures are from before hydrogen was tethered to the anions in the melt. The channel's gap, which the barrier for electrons subtracts, is unchecked, as are the density, the permittivity and the bonds.", "properties": {}}, "caveats": ["By our own rule, a cell is partly crystallised if its cations' strongest Bragg peak is over half a perfect crystal's. Glassy ones have 0.15 to 0.4 of it, and some lie between.", "The hybrid's gaps of these glasses can miss those of real films by about 2 eV either way. Silica's is 9.9 eV against a measured 8.9 (Afanas'ev and Stesmans, 2000)."], "quench_ps": 13.8, "partly_crystallised": false, "density_g_cm3": 3.167, "optical_permittivity_zz": 2.358, "gap_ev": {"r2scan": 3.927, "hse06": 5.146, "dielectric_dependent_pbe0": 7.78, "dielectric_dependent_pbe0_with_vibrations": 7.212}, "cations": {"Ge": {"anions_around": 4.077, "median_bond_angstrom": 1.748}, "Si": {"anions_around": 4.0, "median_bond_angstrom": 1.625}}, "largest_force_left_ev_angstrom": 0.045, "structure_from_learned_potential": {"lattice_angstrom": [[12.194, 0.0, 0.0], [0.0, 12.194, 0.0], [0.0, 0.0, 12.194]], "sites_fractional": [["Si", 0.8068, 0.7915, 0.5916], ["O", 0.509, 0.0767, 0.3544], ["O", 0.4841, 0.6243, 0.8778], ["Ge", 0.004, 0.611, 0.0929], ["Ge", 0.1635, 0.2834, 0.6028], ["Si", 0.2285, 0.5358, 0.7538], ["O", 0.2775, 0.5242, 0.2387], ["Ge", 0.9855, 0.8556, 0.1772], ["Ge", 0.207, 0.7795, 0.7302], ["O", 0.1178, 0.9977, 0.3872], ["Ge", 0.9342, 0.5021, 0.3463], ["O", 0.4264, 0.0898, 0.1628], ["O", 0.168, 0.7649, 0.5907], ["Ge", 0.4871, 0.2757, 0.9046], ["Ge", 0.7144, 0.1993, 0.5608], ["Ge", 0.6174, 0.661, 0.622], ["O", 0.1229, 0.8947, 0.1978], ["O", 0.3266, 0.8585, 0.7282], ["Ge", 0.4543, 0.7631, 0.1913], ["O", 0.5374, 0.4094, 0.8613], ["O", 0.7237, 0.5272, 0.8822], ["O", 0.93, 0.7934, 0.6385], ["O", 0.8861, 0.618, 0.4139], ["Ge", 0.2197, 0.3081, 0.8544], ["O", 0.3119, 0.736, 0.1829], ["O", 0.383, 0.3301, 0.1275], ["Ge", 0.999, 0.8999, 0.7011], ["O", 0.9565, 0.5377, 0.2076], ["O", 0.9673, 0.751, 0.0792], ["O", 0.6205, 0.2817, 0.3102], ["O", 0.3553, 0.5771, 0.0449], ["O", 0.6685, 0.333, 0.5238], ["O", 0.7221, 0.8853, 0.6309], ["O", 0.6235, 0.4984, 0.3654], ["Si", 0.4791, 0.6134, 0.0101], ["Si", 0.4365, 0.0049, 0.2669], ["O", 0.2359, 0.3803, 0.5246], ["O", 0.1443, 0.1769, 0.5135], ["O", 0.2301, 0.6592, 0.8037], ["O", 0.1949, 0.7993, 0.3765], ["Ge", 0.694, 0.3786, 0.3896], ["O", 0.5806, 0.6897, 0.4872], ["O", 0.5709, 0.535, 0.6693], ["O", 0.5907, 0.2881, 0.0141], ["Si", 0.2423, 0.7364, 0.4821], ["Ge", 0.1544, 0.0365, 0.5194], ["O", 0.9079, 0.9756, 0.1621], ["O", 0.5607, 0.7643, 0.7034], ["O", 0.7067, 0.1284, 0.4309], ["O", 0.0571, 0.994, 0.6126], ["Ge", 0.8995, 0.0894, 0.8351], ["O", 0.3471, 0.286, 0.9192], ["O", 0.147, 0.6191, 0.0921], ["Ge", 0.6663, 0.1536, 0.0677], ["O", 0.5069, 0.7328, 0.0616], ["O", 0.8935, 0.3967, 0.7986], ["Si", 0.6003, 0.8918, 0.6828], ["O", 0.2413, 0.607, 0.4553], ["O", 0.2292, 0.2458, 0.7257], ["O", 0.9344, 0.7908, 0.2925], ["O", 0.5217, 0.187, 0.8027], ["O", 0.1488, 0.5421, 0.6477], ["O", 0.2909, 0.004, 0.5488], ["Ge", 0.9223, 0.0958, 0.0852], ["O", 0.6052, 0.9577, 0.7964], ["O", 0.3642, 0.7838, 0.509], ["O", 0.0156, 0.1939, 0.1296], ["O", 0.8474, 0.2363, 0.6035], ["O", 0.5655, 0.5218, 0.0568], ["Ge", 0.6377, 0.0968, 0.8099], ["Ge", 0.6505, 0.4385, 0.978], ["Ge", 0.3379, 0.1986, 0.174], ["Si", 0.6228, 0.148, 0.3277], ["O", 0.8353, 0.3968, 0.356], ["O", 0.8913, 0.966, 0.7658], ["Ge", 0.8531, 0.4672, 0.9164], ["Si", 0.8399, 0.7317, 0.3612], ["O", 0.0561, 0.4685, 0.4155], ["Ge", 0.9299, 0.2948, 0.704], ["O", 0.771, 0.1517, 0.8397], ["Ge", 0.3743, 0.8983, 0.5973], ["O", 0.9874, 0.184, 0.7743], ["O", 0.1511, 0.3626, 0.1321], ["O", 0.7597, 0.6708, 0.6267], ["Ge", 0.484, 0.5222, 0.7798], ["O", 0.6496, 0.1055, 0.2027], ["O", 0.0395, 0.3505, 0.631], ["Ge", 0.2726, 0.3867, 0.2082], ["O", 0.8104, 0.8108, 0.4612], ["O", 0.0975, 0.8475, 0.7913], ["O", 0.6529, 0.1178, 0.6572], ["O", 0.6109, 0.0757, 0.966], ["O", 0.497, 0.8926, 0.2303], ["O", 0.2239, 0.1546, 0.1001], ["O", 0.8063, 0.1769, 0.0713], ["Si", 0.2693, 0.6163, 0.1395], ["O", 0.4971, 0.6615, 0.2804], ["O", 0.1204, 0.2585, 0.9436], ["O", 0.2829, 0.2674, 0.2944], ["Ge", 0.1612, 0.5015, 0.509], ["Si", 0.1894, 0.915, 0.3118], ["Ge", 0.6132, 0.639, 0.3581], ["O", 0.9627, 0.0496, 0.9566], ["O", 0.7825, 0.3922, 0.0224], ["O", 0.508, 0.9432, 0.5999], ["O", 0.3549, 0.4966, 0.7259], ["O", 0.3114, 0.9702, 0.2992], ["O", 0.7266, 0.7024, 0.2952], ["O", 0.1854, 0.4471, 0.843], ["O", 0.9607, 0.5449, 0.9717], ["Si", 0.1263, 0.2427, 0.0764]]}, "structure_after_r2scan": {"lattice_angstrom": [[12.119, -0.263, -0.223], [-0.263, 12.216, 0.296], [-0.223, 0.296, 11.991]], "sites_fractional": [["Si", 0.8145, 0.794, 0.591], ["O", 0.5122, 0.0661, 0.3532], ["O", 0.485, 0.6196, 0.8749], ["Ge", 0.9984, 0.6161, 0.0859], ["Ge", 0.1633, 0.2837, 0.6069], ["Si", 0.2276, 0.5331, 0.7591], ["O", 0.2743, 0.5332, 0.2404], ["Ge", 0.9782, 0.8534, 0.1743], ["Ge", 0.215, 0.7775, 0.7329], ["O", 0.1253, 0.0047, 0.3838], ["Ge", 0.9246, 0.502, 0.3432], ["O", 0.435, 0.112, 0.1585], ["O", 0.1713, 0.7692, 0.5906], ["Ge", 0.486, 0.2592, 0.9042], ["Ge", 0.7113, 0.2016, 0.5604], ["Ge", 0.6253, 0.656, 0.6233], ["O", 0.1137, 0.9079, 0.1909], ["O", 0.3393, 0.8555, 0.7283], ["Ge", 0.4535, 0.771, 0.177], ["O", 0.525, 0.4024, 0.8667], ["O", 0.7144, 0.5261, 0.8748], ["O", 0.9404, 0.8031, 0.6362], ["O", 0.8702, 0.6073, 0.4149], ["Ge", 0.2191, 0.2971, 0.8693], ["O", 0.3096, 0.7444, 0.1646], ["O", 0.3666, 0.3503, 0.1153], ["Ge", 0.0123, 0.9055, 0.7056], ["O", 0.9466, 0.5422, 0.2027], ["O", 0.9635, 0.7553, 0.0718], ["O", 0.6111, 0.2756, 0.3004], ["O", 0.3534, 0.5798, 0.0439], ["O", 0.661, 0.3322, 0.5171], ["O", 0.7324, 0.8861, 0.627], ["O", 0.6123, 0.495, 0.342], ["Si", 0.4801, 0.6111, 0.0099], ["Si", 0.4373, 0.0096, 0.254], ["O", 0.2336, 0.3902, 0.5317], ["O", 0.1587, 0.1846, 0.5102], ["O", 0.234, 0.6543, 0.8096], ["O", 0.1906, 0.8049, 0.3705], ["Ge", 0.6824, 0.3775, 0.3782], ["O", 0.5889, 0.6766, 0.4833], ["O", 0.5713, 0.5294, 0.6715], ["O", 0.5859, 0.2772, 0.0209], ["Si", 0.2404, 0.7421, 0.4806], ["Ge", 0.1669, 0.044, 0.5168], ["O", 0.8901, 0.9639, 0.1687], ["O", 0.5694, 0.758, 0.698], ["O", 0.7113, 0.1322, 0.4327], ["O", 0.0732, 0.005, 0.618], ["Ge", 0.9041, 0.0848, 0.8416], ["O", 0.3465, 0.2498, 0.9267], ["O", 0.1421, 0.6199, 0.0819], ["Ge", 0.6642, 0.1489, 0.0676], ["O", 0.5144, 0.7309, 0.0564], ["O", 0.8876, 0.4019, 0.7936], ["Si", 0.6112, 0.8875, 0.6795], ["O", 0.2345, 0.6134, 0.4586], ["O", 0.2226, 0.2423, 0.7372], ["O", 0.9406, 0.7762, 0.2928], ["O", 0.5276, 0.1869, 0.7968], ["O", 0.1398, 0.5423, 0.6542], ["O", 0.3036, 0.0103, 0.5454], ["Ge", 0.9148, 0.089, 0.0945], ["O", 0.6144, 0.9474, 0.7963], ["O", 0.3657, 0.7898, 0.5052], ["O", 0.0108, 0.1818, 0.1502], ["O", 0.8451, 0.24, 0.6063], ["O", 0.5657, 0.5181, 0.0591], ["Ge", 0.6363, 0.0895, 0.8095], ["Ge", 0.6433, 0.437, 0.9785], ["Ge", 0.3481, 0.2167, 0.1807], ["Si", 0.6245, 0.1434, 0.3265], ["O", 0.8243, 0.3935, 0.3465], ["O", 0.9071, 0.9655, 0.7705], ["Ge", 0.8449, 0.4689, 0.9092], ["Si", 0.8368, 0.7262, 0.3597], ["O", 0.0479, 0.4724, 0.4161], ["Ge", 0.9287, 0.2989, 0.7088], ["O", 0.7743, 0.1397, 0.839], ["Ge", 0.3822, 0.9004, 0.5939], ["O", 0.9886, 0.1921, 0.7882], ["O", 0.1417, 0.357, 0.1604], ["O", 0.7684, 0.6724, 0.6356], ["Ge", 0.4808, 0.5192, 0.7787], ["O", 0.6591, 0.0994, 0.2068], ["O", 0.0397, 0.3481, 0.6294], ["Ge", 0.2739, 0.3955, 0.217], ["O", 0.8128, 0.806, 0.4568], ["O", 0.1117, 0.8452, 0.7953], ["O", 0.6478, 0.1151, 0.6558], ["O", 0.6056, 0.0694, 0.9659], ["O", 0.4923, 0.9051, 0.2039], ["O", 0.2214, 0.1571, 0.1371], ["O", 0.8059, 0.1742, 0.0649], ["Si", 0.2664, 0.6214, 0.132], ["O", 0.4883, 0.6744, 0.2811], ["O", 0.1212, 0.2557, 0.9663], ["O", 0.3169, 0.2827, 0.3076], ["Ge", 0.1533, 0.5051, 0.5148], ["Si", 0.1874, 0.9238, 0.3054], ["Ge", 0.609, 0.6359, 0.3498], ["O", 0.9629, 0.0445, 0.9704], ["O", 0.7769, 0.3904, 0.0203], ["O", 0.5193, 0.9413, 0.593], ["O", 0.3501, 0.5012, 0.719], ["O", 0.3123, 0.974, 0.2865], ["O", 0.7223, 0.7053, 0.2862], ["O", 0.1969, 0.4383, 0.8538], ["O", 0.9517, 0.5538, 0.9627], ["Si", 0.1225, 0.2388, 0.1025]]}, "run_times": ["r²SCAN and HSE06 on the channel in our DFT code, 2 runs (3 to 12 atoms): 24 to 45 s each on 16 vCPUs (AMD EPYC, Intel Xeon).", "melt, quench and vibrations of the glass with PET-MAD, 6 runs (111 atoms): 1,515 to 1,641 s each on 4 vCPUs (AMD EPYC).", "r²SCAN relaxation of the glass in our DFT code, 6 runs (111 atoms): 100 to 684 s each on 16 vCPUs (AMD EPYC).", "levels of the glass in our DFT code, once with HSE06 and twice with dielectric-dependent PBE0, 6 runs (111 atoms): 326 to 715 s each on 16 vCPUs (AMD EPYC, Intel Xeon).", "melt and quench of the film with PET-MAD, 16 runs (150 atoms): 1,009 to 2,237 s each on 4 vCPUs (AMD EPYC, Intel Xeon).", "relaxation of the sheet on the film with PET-MAD and D3, 16 runs (186 atoms): 239 to 808 s each on 4 vCPUs (AMD EPYC, Intel Xeon).", "r²SCAN+rVV10 relaxation of the stack in our DFT code, 16 runs (186 atoms): 89 to 171 s each on 16 vCPUs (AMD EPYC, Intel Xeon)."]}